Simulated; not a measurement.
{"formula": "Ba(ClO3)2", "space_group": "Fdd2", "property": "orbital make-up of the electronic states", "method": {"name": "r²SCAN, with Löwdin's projections of the states", "program": "our DFT code", "known_error": "In our tests on 61 crystals, our DFT code and VASP agreed within 0.05 eV on a centre and 1 point on a share nine times in ten, but another choice of orbitals often changes a share by 10 to 60% of itself, and typically moves a centre by 0.1 eV, or by 0.3 for an early metal's d and 0.7 for a metal's p."}, "notes": ["Our DFT code projects the states on free atoms' orbitals, made orthogonal by Löwdin's method, and our own script averages over energy, so counts and shares are approximate.", "A shell's centre is the mean energy of the middle 80% of its filled states, over all its element's atoms, and its marks are the means around their 10% and 90% points. Its count includes its share of the bonds, so a formally empty shell has one too.", "What a shell has below the lowest energy that is counted, as in the 2s bands of N, O and F, is left out, so its count can be short.", "Energies are from the valence-band top, and states are counted down to −12 eV, or −17 for Ba 5p. A shell may have gaps between its marks, so its centre is a mean and needn't be a level. Weight in a distant band can pull a mark far out, and the centre too.", "The shares of the highest filled and the lowest empty state are means over any states that are degenerate with them. Those within 0.3 eV can differ, since a flatter band nearby can outweigh that state.", "The rest of the states lies in shells that aren't named, such as most elements' outer s, or in no orbital, as between the atoms. Most metals' empty p shells aren't projected on, so their neighbours' counts and shares take in part of that weight.", "The empty d shell of Ba is projected on for the shares, and not for the counts.", "The d shell of Ba is wide enough to take in part of the neighbours' states, so its weight in the filled states can be too high.", "These states are calculated without spin–orbit coupling, which would split Ba 5p.", "The remaining notes are on the crystal's structure and ground state.", "The gap in r²SCAN is typically 20 to 30% too narrow, by our tests."], "structure": {"cell": {"a": 11.821, "b": 13.448, "c": 7.692}, "sites": [["Ba", "8a", 0, 0, 0], ["Cl", "16b", 0.0504, 0.2304, 0.6898], ["O", "16b", 0.0224, 0.3575, 0.2329], ["O", "16b", 0.0331, 0.1922, 0.1303], ["O", "16b", 0.1194, 0.2032, 0.5374]], "relaxed_in": "r²SCAN", "starting_structure": "a calculated one from the Materials Project"}, "values": {"filled_shells": {"Ba 5p": {"electrons_per_atom": 6.0, "centre_eV": -10.12, "lower_mark_eV": -10.9, "upper_mark_eV": -8.6}, "Cl 3p": {"electrons_per_atom": 2.4, "centre_eV": -6.57, "lower_mark_eV": -8.8, "upper_mark_eV": -2.1}, "O 2p": {"electrons_per_atom": 4.8, "centre_eV": -2.61, "lower_mark_eV": -7.2, "upper_mark_eV": -0.4}}, "shares_within_0.3_eV_of_the_valence_band_top_percent": {"O 2p": 74, "Cl 3p": 12, "Ba 5d": 2, "the rest": 12}, "shares_within_0.3_eV_of_the_conduction_band_bottom_percent": {"Cl 3p": 39, "O 2p": 27, "Ba 5d": 13, "the rest": 20}, "shares_of_the_highest_filled_state_percent": {"O 2p": 75, "Cl 3p": 12, "Ba 5d": 1, "the rest": 12}, "shares_of_the_lowest_empty_state_percent": {"Cl 3p": 43, "O 2p": 28, "Ba 5d": 9, "the rest": 21}}, "ground_state": {"method": "r²SCAN", "program": "our DFT code", "energy_above_hull_meV_per_atom": 131, "magnetic_order": "none"}, "notes_on_the_results": {"notes": ["The highest energy at which Ba 5p holds most of the states is −9.59 eV, and the next band begins 2.35 eV above that."]}, "run_times": {"this_property": ["Our DFT code, r²SCAN single point with density of states, 2 runs (18 atoms, 5×5×5 k-mesh, 10×10×10 k-mesh for the density of states): 53 to 71 s each on 16 vCPUs (AMD EPYC).", "Of these, the runs added for the analysis of the shells (methods run: r²SCAN) used 14 vCPU-minutes.", "Of these, the runs added for the analysis of the band edges (methods run: r²SCAN) used 19 vCPU-minutes.", "A calculation may also rest on runs that weren't added for it."]}}